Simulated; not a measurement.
{"material": "amorphous SiO₂/largely crystalline HfO₂ with an oxide layer of 75% In and 25% Lu", "family": "dipole layers between amorphous silica and largely crystalline hafnia", "design": {"dopant": "In", "codopant": "Lu", "share": 25}, "added_cations_1e14_per_cm2": {"In": 5.44, "Lu": 1.81}, "method": "Learned potentials made this structure. NEP89 quenched the two films, and PET-MAD relaxed them, and then, with every mass set to 25 u, melted the middle of the stack at 5000 K, held it at 3200 K for 4.5 ps, cooled it to 1400 K in 9 ps and then to 100 K, and relaxed it. r²SCAN at 500 eV (PAW, Γ point, dipole correction) then relaxed it for up to 12 steps, towards 0.12 eV/Å. Atoms tagged 0 stayed where the potentials put them, and those tagged 2 moved as one body. The undoped stacks' and crystalline oxides' values were calculated beforehand in the DFT code, with the same PAW files. A threshold shift is the vacuum step of a blank, which is the same stack with a layer of HfO₂, less this stack's.", "check_against_measurements": "This method missed its check: for six elements, differences between mean shifts were 0.32 V off, where 0.25 was allowed and predicting no change gives 0.44. That supports a large change's direction, and not its size. The other quantities are unchecked. No measured shift was compared for In. No measured shift was compared for Lu.", "limits": "There is no silicon channel, gate metal or fixed charge, and the layer was put at the interface by hand. The potentials have no explicit long-range electrostatics. PET-MAD's energies favour large dipoles more than r²SCAN's do, so it probably exaggerates differences between layers. The slab's free faces can set its gap. The melt's height is fixed by an assumed volume for each oxide, which the added thickness mostly repeats.", "note": "This is one small glass. Its step scatters from glass to glass by 0.6 to 1.2 V, depending on the layer, so only the mean of many is a prediction. A state's shares are as the DFT code divides it among the atoms, and another division would give other shares.", "zero_of_the_shifts": "The blank only adds HfO₂ to HfO₂, which should shift nothing, yet its vacuum step lies 0.26 ± 0.05 V from that of the stack with no layer, for an unknown cause. So the zero of these shifts is unsure by about that much, and those from the blank were mostly more negative than the measured ones. This layer's mean shift is negative from the blank and positive from the stack with no layer, so the calculation doesn't show which way it moves a threshold.", "threshold_shift_of_all_cells_V": {"mean": -0.205, "standard_error": 0.072, "cells": 127, "mean_from_the_stack_with_no_layer": 0.057}, "r2SCAN": {"vacuum_step_hafnia_less_silica_eV": -1.839, "slab_gap_eV": 3.4, "highest_filled_state_shares": {"O": 0.93, "Si": 0.02, "Hf": 0.02, "In": 0.01, "Lu": 0.02}, "lowest_empty_state_shares": {"O": 0.53, "Si": 0.02, "Hf": 0.09, "In": 0.36, "Lu": 0.01}, "threshold_shift_V": 0.014, "largest_force_left_eV_per_angstrom": 0.107, "dopants": {"In": {"effective_coordination_number": 4.53, "oxygen_bond_angstrom": 2.118, "share_of_its_oxygens_on_Si": 0.58, "share_of_its_oxygens_on_Hf": 0.46}, "Lu": {"effective_coordination_number": 4.4, "oxygen_bond_angstrom": 2.14, "share_of_its_oxygens_on_Si": 0.7, "share_of_its_oxygens_on_Hf": 0.4}}, "Si_O_Si_bridges": 39, "oxygens_on_one_Si": 18, "O_O_bonds": 0}, "structure_from_the_learned_potentials": {"cell_angstrom": [10.5, 10.5, 29.0], "elements": "O Si O O O O O O Si Si O O O Si O O O Si O O Si O O O Si Si O Si Si Si Si O O O O O O Si Si O Si O Si O O O O O Si Si O O O Si O O O Si O O Si O Si O O Si Si O O O O O Hf O O O Hf O O O O O O O O O Hf O Hf O O O O O O O Hf O O O O O Hf O Hf O O O Hf O Hf Hf Hf O O O Hf O Hf Hf O O O Hf Hf O Hf O Hf O O Hf O O O Hf O Hf Hf Hf O Hf O O O O O O O In O O In O In Lu O O In Lu O O In In", "tags": "11000011000111110101000110110001100010001001010111000100100101010110100021211122221122221212212211122111121222221212111121122122212211111212211111111111111111111111", "positions_angstrom": [[10.474, 7.302, 12.32], [0.86, 1.075, 9.354], [7.84, 9.416, 5.691], [8.157, 5.403, 7.48], [1.144, 0.239, 5.938], [3.814, 4.537, 5.678], [6.493, 9.064, 10.633], [6.651, 0.896, 9.746], [5.002, 1.686, 6.214], [2.759, 5.348, 6.641], [5.724, 2.92, 5.468], [2.856, 5.317, 13.849], [4.276, 10.006, 9.7], [10.018, 5.459, 15.128], [8.069, 8.106, 12.321], [5.572, 8.696, 13.132], [7.448, 3.324, 8.989], [9.553, 8.526, 11.835], [1.737, 1.59, 8.06], [4.259, 7.837, 17.98], [8.158, 5.497, 5.853], [0.932, 2.723, 5.74], [3.029, 6.828, 6.06], [9.296, 5.105, 9.728], [6.819, 9.149, 12.226], [9.995, 9.21, 8.744], [1.728, 1.841, 15.928], [1.528, 3.195, 11.419], [6.322, 9.556, 6.257], [4.019, 7.942, 6.675], [8.679, 4.283, 8.531], [4.99, 5.524, 10.094], [9.822, 8.397, 10.174], [1.177, 5.092, 6.54], [6.14, 9.698, 7.875], [0.122, 8.522, 5.695], [0.566, 6.698, 14.861], [4.744, 5.787, 8.537], [5.435, 4.437, 5.922], [9.903, 0.354, 8.793], [4.502, 4.178, 10.91], [5.652, 0.36, 5.597], [0.051, 3.935, 6.318], [4.965, 4.392, 12.433], [9.838, 3.474, 7.712], [5.178, 2.937, 10.18], [8.956, 8.503, 7.731], [1.509, 10.482, 10.323], [8.888, 0.712, 12.944], [6.213, 2.307, 9.12], [4.578, 7.365, 8.112], [5.369, 8.294, 5.843], [9.338, 4.465, 5.364], [4.197, 8.946, 13.99], [8.583, 6.984, 5.453], [2.973, 9.179, 6.585], [1.592, 2.272, 12.769], [1.333, 9.26, 6.542], [5.412, 1.902, 7.759], [0.626, 4.479, 11.92], [9.041, 8.372, 6.109], [2.227, 7.065, 10.85], [1.845, 1.586, 6.44], [7.386, 0.064, 12.827], [5.596, 4.886, 7.484], [4.216, 4.482, 13.885], [5.852, 10.006, 9.458], [3.397, 1.702, 6.031], [0.726, 2.448, 10.231], [3.217, 5.222, 8.224], [0.969, 8.95, 8.098], [6.674, 5.241, 5.223], [6.486, 7.821, 23.35], [7.365, 3.054, 16.471], [10.442, 6.082, 23.724], [9.578, 7.816, 18.29], [0.254, 0.871, 19.595], [9.403, 1.099, 17.884], [2.384, 9.578, 23.771], [5.189, 9.57, 23.72], [2.702, 4.323, 21.947], [10.483, 4.334, 21.76], [4.002, 6.126, 20.171], [6.882, 0.536, 18.571], [2.385, 6.073, 23.765], [7.958, 0.824, 21.959], [6.484, 0.821, 23.347], [7.63, 9.575, 23.777], [10.48, 4.312, 19.666], [10.489, 0.825, 21.763], [3.83, 0.867, 18.089], [10.434, 2.586, 23.714], [2.708, 0.823, 21.956], [9.499, 1.118, 14.442], [5.239, 7.815, 21.762], [7.961, 7.828, 21.966], [2.801, 9.514, 18.392], [9.328, 2.446, 20.117], [4.079, 10.443, 14.528], [5.232, 4.32, 21.754], [2.378, 2.577, 23.766], [4.1, 3.051, 14.577], [5.192, 1.043, 19.579], [6.48, 6.24, 16.902], [4.558, 6.406, 16.518], [10.491, 7.839, 21.771], [1.206, 0.206, 17.885], [7.955, 4.329, 21.954], [3.823, 6.072, 22.237], [7.626, 2.575, 23.765], [9.073, 6.078, 22.25], [1.235, 4.327, 23.344], [0.102, 8.026, 16.393], [5.238, 0.817, 21.759], [1.199, 2.731, 19.023], [5.188, 6.066, 23.716], [5.333, 7.617, 19.671], [1.264, 5.699, 19.352], [8.148, 6.295, 18.413], [7.944, 2.531, 18.232], [5.183, 2.573, 23.713], [9.338, 9.879, 20.026], [1.637, 8.007, 17.643], [1.24, 7.828, 23.354], [1.235, 0.827, 23.348], [0.944, 9.514, 15.372], [3.824, 9.574, 22.242], [7.63, 6.071, 23.775], [9.068, 2.578, 22.24], [5.254, 5.286, 14.873], [10.44, 9.586, 23.734], [3.819, 2.574, 22.236], [3.938, 2.622, 20.117], [6.423, 5.786, 19.472], [4.391, 9.569, 19.974], [8.35, 9.64, 18.32], [8.922, 4.348, 18.3], [6.48, 4.322, 23.342], [0.079, 0.597, 16.101], [9.077, 9.578, 22.254], [2.709, 7.826, 21.959], [4.911, 4.391, 19.582], [3.985, 4.491, 17.693], [9.2, 6.039, 20.166], [8.838, 5.054, 14.04], [9.869, 10.021, 12.339], [9.128, 9.484, 16.46], [2.972, 8.702, 12.902], [9.14, 6.16, 16.354], [2.873, 1.507, 14.225], [8.964, 2.132, 12.205], [1.634, 9.53, 20.01], [0.665, 7.606, 19.734], [0.241, 4.039, 15.308], [1.921, 6.919, 13.093], [7.225, 4.815, 15.459], [2.913, 3.851, 10.897], [7.083, 8.174, 18.837], [2.732, 2.67, 17.578], [0.333, 6.11, 10.556], [6.301, 2.882, 19.331], [4.106, 7.82, 15.175], [2.85, 9.0, 10.675], [10.068, 3.26, 13.479]]}, "structure_after_r2SCAN": {"cell_angstrom": [10.5, 10.5, 29.0], "elements": "O Si O O O O O O Si Si O O O Si O O O Si O O Si O O O Si Si O Si Si Si Si O O O O O O Si Si O Si O Si O O O O O Si Si O O O Si O O O Si O O Si O Si O O Si Si O O O O O Hf O O O Hf O O O O O O O O O Hf O Hf O O O O O O O Hf O O O O O Hf O Hf O O O Hf O Hf Hf Hf O O O Hf O Hf Hf O O O Hf Hf O Hf O Hf O O Hf O O O Hf O Hf Hf Hf O Hf O O O O O O O In O O In O In Lu O O In Lu O O In In", "tags": "11000011000111110101000110110001100010001001010111000100100101010110100021211122221122221212212211122111121222221212111121122122212211111212211111111111111111111111", "positions_angstrom": [[10.604, 7.598, 12.351], [0.836, 1.102, 9.34], [7.84, 9.416, 5.691], [8.157, 5.403, 7.48], [1.144, 0.239, 5.938], [3.814, 4.537, 5.678], [6.505, 9.065, 10.612], [6.725, 0.892, 9.714], [5.002, 1.686, 6.214], [2.759, 5.348, 6.641], [5.724, 2.92, 5.468], [2.828, 5.367, 13.628], [4.311, 10.107, 9.68], [10.117, 5.719, 14.978], [8.157, 8.301, 12.365], [5.679, 8.788, 13.151], [7.448, 3.324, 8.989], [9.62, 8.748, 11.833], [1.737, 1.59, 8.06], [4.317, 8.252, 17.677], [8.158, 5.497, 5.853], [0.932, 2.723, 5.74], [3.029, 6.828, 6.06], [9.31, 5.127, 9.713], [6.868, 9.279, 12.184], [9.995, 9.21, 8.744], [1.68, 2.09, 15.645], [1.529, 3.267, 11.322], [6.322, 9.556, 6.257], [4.019, 7.942, 6.675], [8.679, 4.283, 8.531], [5.017, 5.496, 10.093], [9.79, 8.457, 10.181], [1.177, 5.092, 6.54], [6.14, 9.698, 7.875], [0.122, 8.522, 5.695], [0.757, 6.886, 14.795], [4.744, 5.787, 8.537], [5.435, 4.437, 5.922], [9.903, 0.354, 8.793], [4.513, 4.138, 10.883], [5.652, 0.36, 5.597], [0.051, 3.935, 6.318], [4.942, 4.23, 12.439], [9.838, 3.474, 7.712], [5.188, 2.886, 10.177], [8.956, 8.503, 7.731], [1.506, 10.517, 10.296], [8.821, 0.983, 12.741], [6.232, 2.293, 9.109], [4.578, 7.365, 8.112], [5.369, 8.294, 5.843], [9.338, 4.465, 5.364], [4.224, 9.114, 13.817], [8.583, 6.984, 5.453], [2.973, 9.179, 6.585], [1.606, 2.36, 12.676], [1.333, 9.26, 6.542], [5.412, 1.902, 7.759], [0.651, 4.559, 11.838], [9.041, 8.372, 6.109], [2.222, 7.112, 10.761], [1.845, 1.586, 6.44], [7.349, 0.268, 12.663], [5.596, 4.886, 7.484], [4.184, 4.568, 13.856], [5.883, 10.029, 9.444], [3.397, 1.702, 6.031], [0.692, 2.49, 10.181], [3.217, 5.222, 8.224], [0.969, 8.95, 8.098], [6.674, 5.241, 5.223], [6.485, 8.254, 23.056], [7.412, 3.474, 16.156], [10.441, 6.516, 23.43], [9.608, 8.198, 18.025], [0.264, 1.293, 19.301], [9.396, 1.485, 17.591], [2.383, 10.012, 23.477], [5.188, 10.003, 23.426], [2.702, 4.756, 21.653], [10.482, 4.768, 21.466], [4.001, 6.563, 19.88], [6.893, 0.951, 18.302], [2.384, 6.506, 23.471], [7.957, 1.258, 21.665], [6.483, 1.255, 23.053], [7.629, 10.008, 23.483], [10.496, 4.718, 19.365], [10.488, 1.259, 21.47], [3.811, 1.298, 17.788], [10.434, 3.019, 23.42], [2.707, 1.257, 21.662], [9.419, 1.419, 14.24], [5.238, 8.249, 21.468], [7.96, 8.262, 21.672], [2.822, 9.927, 18.122], [9.332, 2.863, 19.821], [4.163, 10.598, 14.404], [5.231, 4.754, 21.46], [2.377, 3.011, 23.472], [3.974, 3.247, 14.764], [5.186, 1.476, 19.267], [6.529, 6.631, 16.595], [4.575, 6.697, 16.338], [10.49, 8.273, 21.477], [1.17, 0.535, 17.626], [7.954, 4.763, 21.66], [3.822, 6.506, 21.943], [7.625, 3.008, 23.471], [9.072, 6.512, 21.956], [1.234, 4.76, 23.05], [0.163, 8.346, 16.151], [5.237, 1.25, 21.465], [1.208, 3.136, 18.665], [5.187, 6.499, 23.422], [5.351, 8.043, 19.384], [1.256, 6.128, 19.086], [8.156, 6.692, 18.122], [7.95, 2.939, 17.922], [5.182, 3.007, 23.419], [9.356, 10.283, 19.738], [1.68, 8.392, 17.414], [1.24, 8.262, 23.06], [1.234, 1.26, 23.054], [0.958, 9.824, 15.097], [3.823, 10.007, 21.948], [7.63, 6.505, 23.481], [9.067, 3.012, 21.946], [5.224, 5.506, 14.697], [10.439, 10.02, 23.441], [3.818, 3.008, 21.942], [3.941, 3.046, 19.84], [6.399, 6.202, 19.154], [4.407, 9.998, 19.675], [8.356, 10.042, 18.035], [8.929, 4.75, 18.023], [6.48, 4.756, 23.048], [0.054, 0.898, 15.848], [9.076, 10.012, 21.96], [2.708, 8.259, 21.665], [4.902, 4.809, 19.318], [3.97, 4.936, 17.414], [9.181, 6.433, 19.885], [9.006, 5.363, 13.798], [9.84, 10.301, 12.18], [9.146, 9.798, 16.197], [3.08, 8.91, 12.657], [9.169, 6.513, 16.087], [2.921, 1.62, 14.071], [8.884, 2.414, 12.033], [1.686, 9.969, 19.764], [0.684, 8.051, 19.464], [0.22, 4.263, 15.246], [2.073, 7.117, 13.019], [7.285, 5.235, 15.138], [2.922, 3.874, 10.786], [7.107, 8.576, 18.562], [2.733, 3.094, 17.133], [0.259, 6.243, 10.596], [6.278, 3.309, 18.982], [3.903, 7.939, 14.908], [2.854, 9.034, 10.489], [10.057, 3.456, 13.372]]}, "run_times": ["melt and quench of 2 cells with the learned potential PET-MAD, 64 runs (164 atoms): 2,206 to 5,253 s each on 4 vCPUs (AMD EPYC, Intel Xeon).", "r²SCAN relaxation, 128 runs (164 atoms): 121 to 874 s each on 16 vCPUs (AMD EPYC, Intel Xeon).", "HSE06 single point, 4 runs (164 atoms): 380 to 559 s each on 16 vCPUs (AMD EPYC)."]}